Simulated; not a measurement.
{"formula": "Ta9VO25", "space_group": "I-4", "property": "point defect", "of": {"defect": "interstitial Ta"}, "method": {"name": "DD-RSH-CAM supercell at one k-point, with the atoms held where r²SCAN left them after a search in PBEsol, and corrected for its size", "program": "VASP 6.6.1, with our DFT code for the band gap and the permittivities, and pydefect 0.10.1 for the correction", "known_error": "This sort of defect wasn't checked systematically, but donors' levels deeper than 0.1 eV were 0.4 eV from measured ones on average, and anion vacancies' 0.2 eV."}, "notes": ["Charges from +5 to +1 were calculated, in a supercell of 105 atoms whose images lie 11.5 Å apart. There, at one mean-value k-point, away from Γ, VASP relaxed five defect structures with PBEsol, and then, with r²SCAN, the best at each charge that the defect held. A relaxation stops, often at its first step in the second functional, once it is predicted to gain under 4 meV more in the first or 8 meV in the second, and that gain is counted. One that runs out of steps may have up to 50 meV left. The size correction (after Kumagai and Oba) uses a static permittivity of 35 to 55 by axis.", "Each charge's spin was chosen in PBEsol, at a k-point that splits degenerate levels, so a higher one may be the true one. Only its likeliest places were calculated, so a lower one may have been missed. Only the nearest neighbours are listed, so longer bonds may be left out.", "The remaining notes are on the crystal's structure and ground state.", "In our tests on thirteen oxides of pentavalent V, the gap in r²SCAN was from 13% narrower than the measured one to 30% wider, and more often wider."], "caution": "Some of these results are doubtful; see the notes after them.", "values": {"host_band_gap_eV": 5.29, "stable_charges": null, "transition_levels": [{"charges": "+5/+4", "above_valence_band_eV": 3.15, "below_conduction_band_eV": 2.13}, {"charges": "+4/+3", "above_valence_band_eV": null, "below_conduction_band_eV": null}, {"charges": "+3/+2", "above_valence_band_eV": null, "below_conduction_band_eV": null}, {"charges": "+2/+1", "above_valence_band_eV": null, "below_conduction_band_eV": null}, {"charges": "+1/0", "above_valence_band_eV": null, "below_conduction_band_eV": null}]}, "structure": {"cell": {"a": 15.734, "c": 3.828}, "sites": [["Ta", "2a", 0, 0, 0], ["Ta", "8g", 0.1033, 0.2201, 0.9984], ["Ta", "8g", 0.1184, 0.6764, 0.997], ["V", "2c", 0, 0.5, 0.25], ["O", "2b", 0, 0, 0.5], ["O", "8g", 0.0114, 0.7211, 0.9954], ["O", "8g", 0.052, 0.1157, 0], ["O", "8g", 0.0563, 0.4275, 0.4885], ["O", "8g", 0.1128, 0.2524, 0.4975], ["O", "8g", 0.1475, 0.6585, 0.5024], ["O", "8g", 0.1767, 0.7833, 0.0066]], "relaxed_in": "r²SCAN", "starting_structure": "a calculated one from the Materials Project"}, "ground_state": {"method": "r²SCAN", "program": "our DFT code", "energy_above_hull_meV_per_atom": 0, "magnetic_order": "none"}, "notes_on_the_results": {"notes": ["VASP then ran DD-RSH-CAM on two of the defect's structures and on the perfect cell, with the atoms held. Those are the states that were stable in r²SCAN or might become so, and the hybrid hasn't tested any other charge. The valence-band top is the perfect cell's highest level, moved by r²SCAN's step from its k-point to the true top, and the gap of 5.3 eV is DD-RSH-CAM's by our DFT code. These values leave out spin–orbit coupling, which hardly changes the ground state's gap. DD-RSH-CAM's share of exact exchange falls from 100% at short range to 21% at long range, which is the inverse of the crystal's electronic permittivity, and is half way between at 0.4 Å. Where a band edge is made of d levels whose shell isn't full, DD-RSH-CAM's gap can be far too wide: by 1 to 3 eV in the monoxides from MnO to NiO (Liu et al., 2020, J. Phys.: Condens. Matter 32, 015502). In our tests it is 0.7 eV too wide in TiO₂, whose shell is empty, and in LiCoO₂, whose cobalt has no moment, it is 6.5 eV where HSE06 gives 4.2.", "As the Fermi level rises through the gap, the defect's charge seems to go from +5 to +4, then +3, then +2, then +1, then 0. (+5/+4) lies 3.15 eV above the valence-band top and 2.13 eV below the conduction-band bottom. (+4/+3) isn't settled: at a charge of +3, a further electron may well be held like the one before it, but this method can't show by how much. (+3/+2) isn't settled: at a charge of +3, a further electron may well be held like the one before it, but this method can't show by how much. (+2/+1) isn't settled: at a charge of +2, a further electron may well be held like the one before it, but this method can't show by how much. (+1/0) isn't settled: at a charge of +1, a further electron may well be held like the one before it, but this method can't show by how much. It isn't known whether the defect can turn negative.", "Counting from the valence-band top, the study from r²SCAN's energies, in HSE06's gap of 4.0 eV, has (+5/+4) at 3.18 eV; (+4/+3) not settled; (+3/+2) not settled; (+2/+1) not settled; (+1/0) not settled. That puts (+5/+4) 0.86 eV below HSE06's conduction-band bottom. That study's energy at a charge of +4 isn't plain r²SCAN's, whose self-interaction tends to spread a carrier. The trapped electron's energy is taken from its orbital, as calculated in the same structure without that carrier. Not all of that study's levels are settled.", "At a charge of +4, with one unpaired electron and 94% of the atoms' spin on one V, it has 7 O at 2.05 to 2.19 Å, and 4 O atoms have moved 0.7 to 0.8 Å towards it. At a charge of +5, it has 7 O at 2.05 to 2.18 Å, and 4 O atoms have moved 0.7 to 0.8 Å towards it.", "At a charge of +4, DD-RSH-CAM leaves a force of 1.7 eV/Å, net of any in the perfect cell, on an atom, so that state might gain up to some tenths of an eV by relaxing. With self-interaction taken out, the study in r²SCAN traps an electron 0.86 eV from the conduction-band bottom, at a charge of +4. Methods can differ by half an eV or more on such a carrier, even on one structure.", "Where Ta has a partly filled d or f shell, its levels are less sure, since its structures and spins are r²SCAN's, and a hybrid too can misplace such a shell. At a charge of +5 the correction for the cell's size is 1.6 eV. It takes the charge as a point, and hasn't been tested here at so high a charge, so what rests on that state is less sure than usual."]}, "run_times": {"this_property": ["Our DFT code, r²SCAN DFPT permittivity and Born charges with their ground state (35 atoms, 24 k-points, further k-points of its own for the field's response): 47 s on 16 vCPUs (AMD EPYC).", "Our DFT code, RPA@r²SCAN dielectric matrix at one q-point with its ground state (35 atoms, 3 k-points, 1,977 empty bands, 150 eV screening cutoff): 2.6 min on 16 vCPUs (AMD EPYC).", "Our DFT code, DD-RSH-CAM single point (35 atoms, 24 k-points): 4.2 min on 16 vCPUs (AMD EPYC).", "Our DFT code, DD-RSH-CAM's screened stand-in single point with band energies (35 atoms, 24 k-points, bands at 3 k-points): 6.2 min on 16 vCPUs (AMD EPYC).", "Our DFT code, r²SCAN single point (35 atoms, 24 k-points): 26 s on 4 vCPUs (AMD EPYC).", "Our DFT code, HSE06 single point with band energies (35 atoms, 24 k-points, bands at 3 k-points): 5.2 min on 16 vCPUs (AMD EPYC).", "Our DFT code, r²SCAN single point with band energies (35 atoms, 40 k-points, bands at 4 k-points): 15 s on 16 vCPUs (AMD EPYC).", "Our DFT code, r²SCAN DFPT Γ-point phonons, permittivity and Born charges with their ground state (35 atoms, 24 k-points, further k-points of its own for the field's response): 2.6 min on 16 vCPUs (AMD EPYC).", "Our DFT code, r²SCAN DFPT Γ-point phonons with their ground state (35 atoms, 80 k-points): 4.8 min on 16 vCPUs (AMD EPYC).", "pydefect, finite-size charge corrections, 16 runs: 2 to 7 s each on 4 vCPUs, summing to 60 s.", "Its runs, timed or not, include those on the perfect crystal, and the semilocal search for the defect's structures."]}}